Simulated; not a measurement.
{"formula": "Tl3Zn2SnF9", "space_group": "P-3m1", "property": "refractive index and optical absorption", "method": {"name": "r²SCAN by independent particles, moved to HSE06's gap, without excitons, local fields, phonons or spin–orbit coupling", "program": "dft", "known_error": "In our tests on 54 crystals with direct gaps over 1.2 eV, it missed the refractive index measured below the gap by 3% on average, while Abbe numbers were about a quarter too high, and absorption near the edge was often only half the measured."}, "notes": ["If p, d or f levels of Tl form a band edge, spin–orbit coupling mixes them, which can brighten a weak or forbidden transition, though not one that parity forbids, and can shrink the spread between polarisations.", "The onsets share the error of HSE06's gap. In our tests on ten halides of Tl or Pb, HSE06 without spin–orbit coupling missed the measured gap by 0.3 eV on average, either way.", "In our tests on five halides of Tl or Pb, HSE06's gap with the coupling was 0.4 to 1.0 eV narrower than the measured one.", "Coordinates of k are in the reciprocal axes of the conventional cell.", "The remaining notes are on the crystal's structure and ground state.", "Without spin–orbit coupling, the gap in r²SCAN of a halide of Tl or Pb is typically about 10% too narrow.", "With spin–orbit coupling a gap in r²SCAN is usually too narrow, so it needn't be nearer the real one than the gap without."], "caution": "Some of these results are doubtful; see the notes after them.", "structure": {"cell": {"a": 5.993, "c": 7.65}, "sites": [["Tl", "1a", 0, 0, 0], ["Tl", "2d", "1/3", "2/3", 0.3049], ["Zn", "2d", "1/3", "2/3", 0.8474], ["Sn", "1b", 0, 0, 0.5], ["F", "3e", 0.5, 0, 0], ["F", "6i", 0.1751, 0.8249, 0.6964]], "relaxed_in": "r²SCAN", "starting_structure": "a calculated one from the Alexandria database"}, "values": {"refractive_index_at_long_wavelengths": 1.87, "electronic_permittivity": 3.49, "refractive_index_at_589_nm": 1.92, "refractive_index_at_589_nm_by_polarisation": {"across c": 1.92, "along c": 1.91}, "birefringence_at_long_wavelengths": 0.012, "birefringence_at_589_nm": 0.019, "abbe_number": 23, "onset_of_direct_absorption_at_1_per_μm_eV": 3.91, "onset_above_band_gap_eV": 0.01, "onset_of_direct_absorption_at_10_per_μm_eV": 4.23, "direct_absorption_at_589_nm_per_μm": 0, "efficiency_of_an_ideal_solar_cell_0.5_μm_thick_by_direct_absorption_percent": 0.1}, "ground_state": {"method": "r²SCAN", "program": "dft", "energy_above_hull_meV_per_atom": 49, "magnetic_order": "none"}, "notes_on_the_results": {"notes": ["Every transition is moved up by 0.84 eV, which makes the least direct gap 3.90 eV, as in HSE06. That is also its band gap.", "The transition across r²SCAN's least direct gap, at a point near k = (0.31, 0.31, 0.5), is weak: its Kane energy 2|p|²/m is 0.43 eV, as a mean over polarisations (0.64 across c and 0.02 along c). The first transition at that point whose mean Kane energy is 1 eV or more lies 1.90 eV higher.", "Some polarisation reaches 1 per μm at 3.90 eV, and at 4.09 eV all of them do, a spread of 0.18 eV. By axis, it is first reached at 3.90 eV across c and 4.09 eV along c.", "Up to 11 eV, the mean ε₂, smoothed by 0.1 eV, has peaks of 1.5 at 4.4 eV, 3.9 at 6.1 eV, 4.9 at 7.8 eV and 4.5 at 9.0 eV.", "Spin–orbit coupling, which is left out, narrows the least direct gap by 0.22 eV, and may move the onsets by as much."]}, "run_times": {"this_property": ["HSE06 single point with band energies (15 atoms, 36 k-points, bands at 3 k-points): 11 s on 16 vCPUs (AMD EPYC).", "r²SCAN single point with independent-particle optics (15 atoms, 100 k-points, 120 bands, k·p interpolation between the k-points): 61 s on 4 vCPUs (Intel Xeon).", "r²SCAN single point with independent-particle optics (15 atoms, 100 k-points, 1 k-point for the optics, 26 empty bands): 25 s on 4 vCPUs (Intel Xeon).", "Together these used 8.7 vCPU-minutes."]}}